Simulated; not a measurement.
{"formula": "EuU4N5", "space_group": "R-3m", "property": "magnetic ground state among collinear orders", "method": {"name": "r²SCAN", "program": "dft", "known_error": "On compounds of Ce, Yb and the actinides in our tests, it told rightly whether a magnet has a net moment or is an antiferromagnet in 29 of 41, and gave moments to 30 of 43 that have no magnetic order. Its competing phases and elements may have used any of our builds. Put on one zero, their energies agreed within 0.13 meV per atom in nine of ten, but about one magnetic run in fifty ended in another state."}, "notes": ["The moments are spins alone, and a site's is that within a sphere whose radius is about 0.4 of its atom's shortest bond.", "A label such as U1 counts that element's sites, in the structure's order.", "The values with spin–orbit coupling rest on a further run, with no atom moved and the spins started along c. All the others leave it out. A small change in an actinide's spin doesn't show that the coupling matters little.", "r²SCAN puts Eu's filled 4f levels too high, which narrows the gap of a compound of divalent Eu or closes it, and its volume can be 5% too small.", "A partly filled 5f shell has several states in r²SCAN, and a calculation can end in one that is up to 0.1 eV per atom above the lowest, with another gap and another ranking of the magnetic orders. In our tests, r²SCAN's volumes for metals with moments on uranium ran from 4% too small to 7% too large. In our tests against measurement, r²SCAN bound U₂N₃ too strongly, by 0.12 to 0.15 eV per atom, though it had UN's formation energy right.", "The moments on uranium are the spins alone, without the orbital moment, which opposes the spin and is usually as large or larger. The real moments on uranium, and their order, may be quite different, and in many such metals they vanish.", "DFT can miss strong correlation in the 5f bands of uranium, so the real states at the Fermi level may be quite different.", "r²SCAN can give a metal moments that are too large, or that the real one lacks, and can choose the wrong order."], "caution": "Some of these results are doubtful; see the notes after them.", "structure": {"cell": {"a": 3.451, "c": 43.966}, "sites": [["Eu", "3a", 0, 0, 0], ["U", "6c", 0, 0, 0.1997], ["U", "6c", 0, 0, 0.4012], ["N", "3b", 0, 0, 0.5], ["N", "6c", 0, 0, 0.1003], ["N", "6c", 0, 0, 0.295]], "relaxed_in": "r²SCAN", "starting_structure": "a calculated one, made by putting other elements into a structure from the Materials Project or the Crystallography Open Database and relaxing it with the learned potential PET-OMat"}, "values": {"magnetic_order": "antiferromagnetic", "kind_of_order_is_decided_in_this_method": true, "net_moment_μB_per_formula_unit": 0.0, "site_moments_μB": {"Eu": [6.59, -6.59], "U1": [1.54, -1.54], "U2": [1.5, -1.5], "N3": [0.16, -0.16]}, "with_spin_orbit": {"sizes_of_spin_moments_μB": {"Eu": 6.55, "U": 1.36, "N": {"from": 0.0, "to": 0.15}}}, "without_it_on_the_same_k_points": {"sizes_of_spin_moments_μB": {"Eu": 6.59, "U": 1.52, "N": {"from": 0.0, "to": 0.16}}}, "list_of_orders": [{"order": "the ground state's order (spins opposed in 1/3 of the U1–U1 pairs at 3.47 Å, all of the U1–U2 pairs at 3.48 Å, all of the U1–U1 pairs at 4.90 Å, all of the U1–U2 pairs at 4.91 Å, none of the U2–U2 pairs at 6.28 Å and none of the Eu–U2 pairs at 3.59 Å)", "energy_meV_per_magnetic_atom": -8.8}, {"order": "spins opposed in none of the U1–U1 pairs at 3.47 Å, all of the U1–U2 pairs at 3.48 Å, none of the U1–U1 pairs at 4.90 Å, all of the U1–U2 pairs at 4.91 Å, none of the U2–U2 pairs at 6.28 Å and none of the Eu–U2 pairs at 3.59 Å", "energy_meV_per_magnetic_atom": -1.9}, {"order": "spins opposed in 1/3 of the U1–U1 pairs at 3.47 Å, all of the U1–U2 pairs at 3.48 Å, all of the U1–U1 pairs at 4.90 Å, all of the U1–U2 pairs at 4.91 Å, all of the U2–U2 pairs at 6.28 Å and half of the Eu–U2 pairs at 3.59 Å", "energy_meV_per_magnetic_atom": -0.6}, {"order": "parallel spins", "energy_meV_per_magnetic_atom": 0}, {"order": "Eu opposed to U (spins opposed in none of the U1–U1 pairs at 3.47 Å, none of the U1–U2 pairs at 3.48 Å, none of the U1–U1 pairs at 4.90 Å, none of the U1–U2 pairs at 4.91 Å, none of the U2–U2 pairs at 6.28 Å and all of the Eu–U2 pairs at 3.59 Å)", "energy_meV_per_magnetic_atom": 15.6}]}, "ground_state": {"method": "r²SCAN", "program": "dft", "energy_above_hull_meV_per_atom": 21}, "notes_on_the_results": {"notes": ["By their coarse meshes of k-points, the list's energies can be several meV off.", "U spins are parallel out to 3.45 Å, and opposed in all of the U1–U2 pairs at 3.51 Å and in all of the U1–U1 pairs at 3.52 Å. Eu spins are parallel out to 13.80 Å, and opposed in all of the Eu–Eu pairs at 14.79 Å and in none at 15.04 Å. The pairs of U spins that N bridges at over 140° are U–N–U at 4.93 Å (179 to 180°), all opposed.", "This is the lowest state found from 23 collinear starts. The list's distances and energies, per Eu or U atom, are from rougher runs with fewer k-points, on the structure relaxed from parallel spins. With the two compared states relaxed and with the full k-points, this state lies 15.6 meV per Eu or U atom below parallel spins. The list leaves out further states, from +5.2 up."]}}